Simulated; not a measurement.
{"formula": "Zr6InGa", "space_group": "Pm-3", "property": "plasma frequency and Fermi velocity", "method": {"name": "r²SCAN", "program": "The DFT code and BoltzTraP2 26.3.1", "known_error": "In our tests on 28 metals, its plasma frequencies missed the measured ones by 13% in the median and were mostly too high, most of all in the magnets Fe and FeSn, at 1.7 and 2.6 times the measured."}, "notes": ["BoltzTraP2 interpolated the bands from 498 irreducible k-points. The sums over the Fermi surface are at 300 K, without spin–orbit coupling. The plasma frequency is Drude's, unscreened. All electrons are taken to have one mean free path λ, which isn't calculated. Correlations that make electrons heavier are left out."], "caution": "The crystal's structure or ground state is in some doubt; see the notes after the results.", "values": {"plasma_frequency_eV": 3.6, "rms_fermi_velocity_1e5_m_per_s": 3.17, "resistivity_times_mean_free_path_1e-16_ohm_m2": 13.7}, "structure": {"cell": {"a": 5.575}, "sites": [["Zr", "6f", 0.253, 0, 0.5], ["In", "1a", 0, 0, 0], ["Ga", "1b", 0.5, 0.5, 0.5]], "relaxed_in": "r²SCAN", "starting_structure": "a calculated one from the Alexandria database"}, "ground_state": {"method": "r²SCAN", "program": "dft", "energy_above_hull_meV_per_atom": 52, "magnetic_order": "none"}, "notes_on_the_results": {"notes": ["On their own k-mesh, these sums have 1.07 states per eV and atom at the Fermi level.", "The remaining notes are on the crystal's structure and ground state.", "Another structure of this formula, one from Alexandria in space group P4/mmm, lies 26 meV per atom below the crystal."]}, "run_times": {"this_property": ["r²SCAN single point with band energies, 2 runs (8 atoms, 250 k-points): 10 s (bands at 88 k-points) and 11 s (bands at 35 k-points) on 4 vCPUs (AMD EPYC).", "r²SCAN single point with band energies, 5 runs (8 atoms, 250 k-points): from 5 s (bands at 195 k-points) to 23 s (bands at 320 k-points) on 16 vCPUs, summing to 63 s.", "BoltzTraP2, band interpolation and Boltzmann transport, 4 runs (8 atoms, 8 bands): from 4 s (35 irreducible k-points) to 5 s (498 irreducible k-points) on 4 vCPUs (Intel Xeon), summing to 18 s.", "Together these used 19 vCPU-minutes."]}}